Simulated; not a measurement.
{"formula": "Sr2BiMnS5", "space_group": "Cmc2_1", "property": "altermagnetism and spin splitting", "method": {"name": "r²SCAN", "program": "dft", "known_error": "Its classing of a given order agreed with a second analysis for all 137 antiferromagnets in our tests, so it is as sure as the calculated order and structure."}, "notes": ["The values leave out spin–orbit coupling.", "The remaining notes are on the crystal's structure and ground state.", "Without spin–orbit coupling, the gap in r²SCAN of a compound of Pb, Bi or Po can be far wider than the real one, as it is in PbTe and Bi₂Te₃.", "r²SCAN can choose the wrong magnetic order, or give one to a crystal that really has none."], "caution": "The crystal's structure or ground state is in some doubt; see the notes after the results.", "values": {"is_altermagnet": false, "largest_spin_moment_within_a_sphere_μB": 3.46, "best_other_order_less_best_altermagnet_meV_per_magnetic_atom": -14}, "structure": {"cell": {"a": 4.078, "b": 17.623, "c": 12.316}, "sites": [["Sr", "4a", 0, 0.1162, 0], ["Sr", "4a", 0, 0.1253, 0.3491], ["Bi", "4a", 0, 0.1978, 0.6526], ["Mn", "4a", 0, 0.4538, 0.2583], ["S", "4a", 0, 0.0152, 0.6784], ["S", "4a", 0, 0.2942, 1.0001], ["S", "4a", 0, 0.3278, 0.3187], ["S", "4a", 0, 0.3436, 0.6739], ["S", "4a", 0, 0.4948, 0.9222]], "relaxed_in": "r²SCAN", "starting_structure": "a calculated one from the Alexandria database"}, "ground_state": {"method": "r²SCAN", "program": "dft", "energy_above_hull_meV_per_atom": 50, "magnetic_order": "antiferromagnetic"}, "notes_on_the_results": {"notes": ["In the calculated order, spins are opposed in all of the Mn–Mn pairs at 4.08 Å. The real crystal's pattern can be another.", "It isn't an altermagnet, since a translation takes one spin's atoms to the other's, which makes the two spins' bands the same at every k-point. Of the orders that were searched, the best altermagnet lies 14 meV per Mn higher. That compares the best order of each sort on the structure and k-points of the search's rougher runs, and so leaves out what each gains by relaxing.", "The remaining notes are on the crystal's structure and ground state.", "Against the structure on which the magnetic orders were first compared, the lowest one's relaxation shifts atoms by up to 0.09 Å.", "The ground state's band edges weren't searched for again with spin–orbit coupling, so its gap with that may be too wide."]}}